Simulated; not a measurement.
{"formula": "Sc3Co2IrSn3", "space_group": "P-62m", "property": "orbital make-up of the electronic states", "method": {"name": "r²SCAN, with Löwdin's projections of the states", "program": "our DFT code", "known_error": "In our tests on 61 crystals, our DFT code and VASP agreed within 0.05 eV on a centre and 1 point on a share nine times in ten, but another choice of orbitals often changes a share by 10 to 60% of itself, and typically moves a centre by 0.1 eV, or by 0.3 for an early metal's d and 0.7 for a metal's p."}, "notes": ["Our DFT code projects the states on free atoms' orbitals, made orthogonal by Löwdin's method, and our own script averages over energy, so counts and shares are approximate.", "A shell's centre is the mean energy of the middle 80% of its filled states, over all its element's atoms, and its marks are the means around their 10% and 90% points. Its count includes its share of the bonds, so a formally empty shell has one too.", "Energies are from the Fermi level, and states are counted down to −12 eV, or −17 for Sc 3d, Sn 5s and Sn 5p. A shell may have gaps between its marks, so its centre is a mean and needn't be a level. Weight in a distant band can pull a mark far out, and the centre too.", "Densities of states are of both spins, and are converged to about 5%, except beside narrow peaks and in dips. Those at the Fermi level are averaged over about 0.1 eV, so beside a steep edge they take in its tail.", "The rest of the states lies in shells that aren't named, such as most elements' outer s, or in no orbital, as between the atoms. Most metals' empty p shells aren't projected on, so their neighbours' counts and shares take in part of that weight.", "The d shell of Sc is wide enough to take in part of the neighbours' states, so its weight in the filled states and at the Fermi level can be too high.", "These states are calculated without spin–orbit coupling, which would split Ir 5d and Sn 5p.", "The remaining notes are on the crystal's structure and ground state.", "r²SCAN puts the magnetic metals Cr, Fe and Co too low in energy beside many of their compounds, so one that has been made can seem unstable, most of all where that element is among its competing phases.", "r²SCAN can give a metal moments that are too large, or that the real one lacks, and can choose the wrong order."], "caution": "The crystal's structure or ground state is in some doubt; see the notes after the results.", "structure": {"cell": {"a": 7.327, "c": 3.571}, "sites": [["Sc", "3f", 0.3896, 0, 0], ["Co", "2d", "1/3", "2/3", 0.5], ["Ir", "1a", 0, 0, 0], ["Sn", "3g", 0.7205, 0, 0.5]], "relaxed_in": "r²SCAN", "starting_structure": "a calculated one from the Open Quantum Materials Database"}, "values": {"filled_shells": {"Sc 3d": {"electrons_per_atom": 1.9, "centre_eV": -1.9, "lower_mark_eV": -5.4, "upper_mark_eV": -0.3}, "Co 3d": {"electrons_per_atom": 7.9, "centre_eV": -1.87, "lower_mark_eV": -3.1, "upper_mark_eV": -0.8}, "Ir 5d": {"electrons_per_atom": 8.2, "centre_eV": -2.86, "lower_mark_eV": -4.9, "upper_mark_eV": -1.1}, "Sn 5s": {"electrons_per_atom": 1.4, "centre_eV": -8.03, "lower_mark_eV": -9.7, "upper_mark_eV": -4.0}, "Sn 5p": {"electrons_per_atom": 3.1, "centre_eV": -3.15, "lower_mark_eV": -5.8, "upper_mark_eV": -0.7}}, "states_at_the_fermi_level_per_eV_per_atom": 0.44, "mean_states_per_eV_per_atom_in_ranges_from_the_fermi_level": {"−1.5 to 0 eV": 0.94, "−0.3 to 0 eV": 0.59, "0 to 0.3 eV": 0.45, "0 to 1.5 eV": 0.51}, "shares_at_the_fermi_level_percent": {"Sc 3d": 35, "Co 3d": 25, "Sn 5p": 20, "Ir 5d": 7, "Sn 5s": 1, "the rest": 13}, "states_at_the_fermi_level_per_eV_per_atom_of_its_element": {"Sc 3d": 0.46, "Co 3d": 0.5, "Ir 5d": 0.26, "Sn 5s": 0.01, "Sn 5p": 0.26}}, "ground_state": {"method": "r²SCAN", "program": "our DFT code", "energy_above_hull_meV_per_atom": 72, "magnetic_order": "antiferromagnetic"}, "notes_on_the_results": {"notes": ["Within 1.5 eV of the Fermi level the density of states, per eV and atom and averaged over about 0.1 eV, is highest (1.35) at −1.15 eV. Within 1.5 eV of the Fermi level it is lowest (0.25) at +0.80 eV.", "The remaining notes are on the crystal's structure and ground state.", "In its magnetic order, a distortion strains the crystal by up to 0.9% and shifts atoms by up to 0.06 Å, which is averaged out in the structure that is given."]}, "run_times": {"this_property": ["Our DFT code, r²SCAN single point with density of states (18 atoms, 150 k-points, 972-point k-mesh for the density of states, spin-polarised): 4.1 min on 16 vCPUs (Intel Xeon)."]}}